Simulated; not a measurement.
{"formula": "Mg4Pd3In8", "space_group": "P-4m2", "property": "optical response and colour of a metal", "method": {"name": "r²SCAN", "program": "dft", "known_error": "In our tests on 21 metals, its reflectance near 633 nm missed the measured one by 4 percentage points in the median, but by 19 to 28 in copper, TiN and AuAl₂, and in an earlier test by 38 in VN."}, "notes": ["The spectrum is that of independent particles, without local fields or spin–orbit coupling. The free electrons' damping isn't calculated, but taken as 0.1 eV. The transitions between bands are smeared by 0.1 eV, and their lifetimes, which would smooth peaks and dips, are left out.", "A reflectance is a flat surface's at normal incidence, and the colour is that of its mirror reflection in daylight. They and ε are means over polarisations. The film is free-standing and has that mean ε, and the sunlight is AM1.5G. The sphere is far smaller than the wavelength, and a value for a range is a mean over photon energy.", "The lowest plasmon is taken as the first energy at which ε₁ rises through zero with an ε₂ under 2, or under 5 if that zero is sharp. The strongest peak of energy loss can lie far higher. Over 8 eV ε₁ often grazes zero, so the plasmon can be many eV wide, and another zero could have counted. Its energy hasn't been tested against measurement."], "structure": {"cell": {"a": 4.502, "c": 15.979}, "sites": [["Mg", "2g", 0, 0.5, 0.1026], ["Mg", "2g", 0, 0.5, 0.5975], ["Pd", "1a", 0, 0, 0], ["Pd", "1b", 0.5, 0.5, 0], ["Pd", "1c", 0.5, 0.5, 0.5], ["In", "2e", 0, 0, 0.2576], ["In", "2f", 0.5, 0.5, 0.2504], ["In", "2g", 0, 0.5, 0.4045], ["In", "2g", 0, 0.5, 0.898]], "relaxed_in": "r²SCAN", "starting_structure": "a calculated one from the Alexandria database"}, "values": {"unscreened_plasma_energy_of_free_electrons_eV": 6.13, "least_unscreened_plasma_energy_over_polarisations_eV": 5.46, "polarisation_of_plasmon_and_onset": "across c", "lowest_plasmon_eV": 11.08, "interband_onset_eV": null, "reflectance_percent": {"450 nm": 81, "550 nm": 84, "633 nm": 86, "650 nm": 86}, "permittivity_at_633_nm": {"ε1": -29, "ε2": 14}, "interband_ε2": {"0.5 eV": 170, "0.75 eV": 90, "1 eV": 59, "1.25 eV": 41, "1.5 eV": 28, "2 eV": 13, "3 eV": 5.8, "5 eV": 2.8}, "plasmonic_quality_−ε1/ε2_at_633_nm": 2.0, "colour_CIELAB": {"L*": 93, "a*": 0, "b*": 2, "C*": 2}, "sunlight_absorbed_by_an_opaque_piece_percent": 15, "daylight_through_a_10_nm_film_percent": 22, "width_of_hyperbolic_range_eV": 0.0, "absorption_of_a_small_sphere_in_water_um2_per_um3": {"400 to 700 nm": 9.6, "700 to 1350 nm": 1.5}, "mean_interband_ε2_from_800_to_2500_nm": 67}, "ground_state": {"method": "r²SCAN", "program": "dft", "energy_above_hull_meV_per_atom": 64, "magnetic_order": "none"}, "notes_on_the_results": {"notes": ["The free electrons' plasma energy is 6.13 eV (6.4 across c and 5.5 along c). The plasmon is given for light polarised across c, where the crystal conducts best. With the transitions between bands, the lowest plasmon lies at 11.08 eV, where that polarisation's ε₁ rises through zero and ε₂, with the free electrons' part, is 0.70.", "For light polarised across c, the ε₂ of the transitions between bands is already over 1 at 0.3 eV, the lowest energy that is looked at, so no onset is given. A clear window, in which it stays under 1 just above the plasmon, is looked for only where the plasmon lies under 5 eV.", "The absorption of a small sphere of it in water has no strong, clear peak between 0.5 and 5 eV, but rises to 170 μm² per μm³ by 5 eV. The sphere's plasmon needs ε₁ near −3.5 and a small ε₂."]}, "run_times": {"this_property": ["r²SCAN single point with independent-particle optics (15 atoms, 196 k-points, 98-point k-mesh for the optics, 211 bands, k·p interpolation between the k-points): 3.2 min on 4 vCPUs (AMD EPYC)."]}}